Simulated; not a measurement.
{"title": "Ligand swap with a co-reactant, on α-cristobalite SiO₂(101) with 4.9 single silanols per nm²: first InCl₃ monomer binds at O–H and loses Cl as HCl; and in this step Te(SiMe₃)₂ binds to the grafted group, whose Cl leaves with one SiMe₃", "sort": "ligand swap with a co-reactant", "process": "Steps of this sort occur in a co-reactant's half-cycle of atomic layer deposition. These molecules and this surface are one of many combinations that were calculated for comparison, and need not be a working process.", "equation": "O–InCl₂* + Te(SiMe₃)₂ → O–InCl(Te(SiMe₃))* + SiMe₃Cl", "notation": "A star marks what is bound to the surface. The atoms before a grafted atom count the surface's hydrogens that its ligands have taken, and it may be bonded to more. SiMe₃ is trimethylsilyl.", "surface": "α-cristobalite SiO₂(101) with 4.9 single silanols per nm², carrying the product of O–H* + InCl₃ → O–InCl₂* + HCl. Its In atom is bonded to one O and one OH of the face's own", "molecules": ["InCl₃, indium trichloride", "Te(SiMe₃)₂, bis(trimethylsilyl)tellurium"], "series": [{"series": "on α-cristobalite SiO₂(101) with 4.9 single silanols per nm²: first MCl₃ binds at O–H and loses Cl as HCl; and in this step Te(SiMe₃)₂ binds to the grafted group, whose Cl leaves with one SiMe₃", "what_changes": "the central atom M", "here": "In"}, {"series": "on α-cristobalite SiO₂(101) with 4.9 single silanols per nm²: first InCl₃ monomer binds at O–H and loses Cl as HCl; and in this step a molecule binds to the grafted group, whose Cl leaves with one SiMe₃", "what_changes": "the molecule", "here": "Te(SiMe₃)₂"}], "method": {"slab": "The slab was cut from the bulk crystal, with two sheets of tetrahedra. Its lowest layers are held at the bulk's places, and their cut bonds are capped with H. Its top was annealed with the learned potential PET-MAD-S 1.6, and r²SCAN+rVV10 then chose among several forms. The cell has r²SCAN+rVV10's own lattice constants. For this record DFT relaxed all but the 40 held atoms of the slab's 114 (InSi₃₂H₁₅O₆₄Cl₂), in a periodic cell of 12.86 by 12.86 Å at 99° (1.63 nm²) that is 27.5 Å high. Any DFT that went into making the slab beforehand, as for its lattice constants, was done in our DFT code, another plane-wave PAW code.", "dft": "Plane-wave PAW DFT in VASP 6.6.1, with a cutoff of 500 eV, the Γ point alone, Gaussian smearing of 0.01 eV and a dipole correction. Each gas is one molecule in a box, at the same cutoff. The PAW datasets are VASP's C_GW_new, Cl_h, H_GW, In_d, O_GW_new, Si and Te, whose projectors are applied in real space on slabs. Structures were converged on r²SCAN+rVV10's own forces, to 0.03 eV/Å unless a doubt says otherwise, by our optimiser, in which a learned potential only chooses the next point. Each energy is then a single point from a fresh start, with its total moment held at a whole number. Where a closed shell on a slab had orbitals that polarise easily, or a narrow gap, a start with opposed moments was tried too, and a triplet if that won, if the gap was narrow or, in r²SCAN+rVV10, if one atom had filled and empty levels close together. A molecule with a small gap was tried at other total moments. Other methods began from r²SCAN+rVV10's moments, and on a slab kept an open shell's total. The lowest state is given, and that search can miss a lower one. The values in HSE06-D3(BJ), rev-vdW-DF2 and RPBE are such single points on r²SCAN+rVV10's structures, and not those methods' own minima or saddles. RPBE has no dispersion term, so can put a state that dispersion binds, as it does a large adsorbed molecule, far too high. Short launches in RPBE start each run, seed its spins, and print the charges of r²SCAN+rVV10's orbitals, which they then hold still. Their energies and forces, of which VASP can warn, aren't used.", "search": "Paths were searched with the potential PET-MAD (PET-MAD-S 1.6, learned from r²SCAN without spin), with D3(BJ) added. From 2 choices of reacting atoms it relaxed 288 poses with the bonds half made, tried to climb from 40 of them to saddles, and drove the bonds from 20 other starts, and found 30 paths, repeats included. A second learned potential made 192 further searches for saddles and relaxed 200 poses of the adsorbed gas. The path that is given began as the second potential's proposal. 10 of the lowest paths were then tried in DFT. The record gives one that runs downhill from the gas if there is one, and otherwise the lowest, preferring those without side reactions. Each saddle has a negative curvature in DFT, and was followed down on both sides. A lower path, or another reaction altogether, may exist. Any barrier between the gas and the path's start wasn't searched for in DFT.", "clusters": "A value “on a cluster” is the slab's in HSE06-D3(BJ), plus the named method's less HSE06-D3(BJ)'s on C6H23Cl2InO2Si3Te, which is cut from each structure around the reacting atoms, with H on its 4 cut bonds. A gas is its own cluster. Those runs are PySCF's, all-electron and scalar-relativistic (X2C), with density fitting and no counterpoise correction. The functionals are in x2c-TZVPPall with added diffuse functions, and the VV10 and rVV10 terms are evaluated on densities that were converged without them. Whatever the cluster leaves out, such as most of a molecule's binding by dispersion, stays the hybrid's. As a test of the cut, the change from r²SCAN+rVV10 to HSE06-D3(BJ) in the barrier differs by 0.02 eV between cluster and slab, or 2% of that value. In six other cases, ωB97M-V's values on a cluster lay a mean 0.07 eV (6%) from its values on the whole slab in our DFT code, mostly binding more, and 0.19 eV (25%) for one adsorption.", "zero_point_terms": "They are harmonic, from the vibrations of 11 atoms at and around the reacting bonds, with all the others held. Each is for r²SCAN+rVV10's own states, and needn't suit a method whose value is between others. None is given for a value whose free molecule isn't wholly among those atoms. DFT's are from central differences of 0.03 Å, which soften the turning of an X–H, so that a free H₂'s or HF's reads up to about 200i cm⁻¹. "}, "known_errors": ["This sort of step hasn't been checked against measurements. Where 17 of our saddles' energies from the gas were set against experiments, mostly for small molecules on silicon and metals, r²SCAN+rVV10 was off by 0.38 eV on average (70% of their mean size), and too low in 16. On the same structures the error was 0.30 eV (55%) in rev-vdW-DF2, 0.28 eV (51%) in RPBE. These checks, and any counts of repeated searches, are from calculations in our DFT code, another code. On our DFT code's structures for 81 cases, VASP's barriers and energies differed from that code's by a mean 0.016 eV in r²SCAN+rVV10 (1.4% of their mean size), by 0.009 eV or less in HSE06-D3(BJ) and RPBE (under 1%), and by 0.031 eV in rev-vdW-DF2 (3%). In the 38 quickest of 64 cases that were repeated whole, r²SCAN+rVV10's values differed by a median 0.013 eV (1%). But three of those searches ended with another path or site, and had values up to fourfold, or 1.5 eV, apart.", "In 97 random steps of this kind, searched with one potential, a second search with twice the tries found a path more than 0.1 eV lower, or one with no barrier, in 16, where barriers averaged 0.9 eV. Three slower ones hadn't ended, and neither search can find a mechanism that wasn't among its routes.", "In our DFT code, a finer k-mesh moved barriers and reaction energies by under 0.01 eV on average (under 1%), and by 0.17 eV at most.", "Energies are electronic ones, extrapolated to no smearing, with no zero-point, thermal or entropy terms and no spin–orbit coupling. They hold for this slab and coverage, and the slab's size wasn't varied for this case."], "reacting_bonds": {"site_and_mechanism": "through a ring of four atoms", "bonds_to_form": ["In112–Te115", "Si117–Cl113"], "bonds_to_break": ["Te115–Si117"], "bonds_free_to_break_or_stay": ["In112–Cl113"]}, "outcome": "One saddle was found on the path.", "values": [{"quantity": "barrier", "definition": "The energy of the saddle less that of the path's start.", "eV": {"r²SCAN+rVV10": 1.1, "HSE06-D3(BJ)": 1.09, "rev-vdW-DF2": 0.98, "RPBE": 0.97, "ωB97M-V on a cluster": 1.09}, "agreement": "The slab's 3 methods with dispersion span 0.12 eV, or 11% of r²SCAN+rVV10's value.", "zero_point_term_to_add_eV": {"r²SCAN+rVV10": -0.01}}, {"quantity": "saddle's energy from the gas", "definition": "The energy of the saddle less that of the reactants apart. It's negative where the saddle lies below the gas's level.", "eV": {"r²SCAN+rVV10": -0.29, "HSE06-D3(BJ)": -0.42, "rev-vdW-DF2": -0.38, "RPBE": 0.98, "ωB97M-V on a cluster": -0.33}, "agreement": "The slab's 3 methods with dispersion agree on the sign, and span 0.13 eV, or 45% of r²SCAN+rVV10's value. RPBE, without dispersion, has the opposite sign to r²SCAN+rVV10."}, {"quantity": "reverse barrier", "definition": "The energy of the saddle less that of the path's end.", "eV": {"r²SCAN+rVV10": 1.02, "HSE06-D3(BJ)": 1.02, "rev-vdW-DF2": 0.93, "RPBE": 0.91, "ωB97M-V on a cluster": 1.04}, "agreement": "The slab's 3 methods with dispersion span 0.09 eV, or 9% of r²SCAN+rVV10's value.", "zero_point_term_to_add_eV": {"r²SCAN+rVV10": -0.01}}, {"quantity": "adsorption energy", "definition": "The energy of the path's start less that of the reactants apart. It's negative where the gas binds, before it reacts. Only places near the reacting sites were searched.", "eV": {"r²SCAN+rVV10": -1.4, "HSE06-D3(BJ)": -1.51, "rev-vdW-DF2": -1.36, "RPBE": 0.01, "ωB97M-V on a cluster": -1.42}, "agreement": "The slab's 3 methods with dispersion agree on the sign, and span 0.15 eV, or 11% of r²SCAN+rVV10's value."}, {"quantity": "reaction energy", "definition": "The energy of the products apart less that of the reactants apart. It's negative where the step releases energy. The surface after was relaxed from this path's end, and may not be in its lowest form.", "eV": {"r²SCAN+rVV10": -0.45, "HSE06-D3(BJ)": -0.52, "rev-vdW-DF2": -0.53, "RPBE": -0.2, "ωB97M-V on a cluster": -0.49}, "agreement": "The slab's 3 methods with dispersion agree on the sign, and span 0.08 eV, or 18% of r²SCAN+rVV10's value. RPBE, without dispersion, has the same sign as r²SCAN+rVV10."}, {"quantity": "reaction energy to the lowest product found", "definition": "The same equation's energy, to the lowest product of a separate search over sites and conformers, which a learned potential proposed and DFT relaxed. No path to that product was calculated. This case's series take this value. Its route or site, before it relaxed: through a ring of four atoms. In it In112 is bonded to O98, O105, Cl114 and Te115; Te115 is bonded to Si130 and In112.", "eV": {"r²SCAN+rVV10": -0.99, "HSE06-D3(BJ)": -1.03, "rev-vdW-DF2": -0.98, "RPBE": -0.52}, "agreement": "The slab's 3 methods with dispersion agree on the sign, and span 0.05 eV, or 5% of r²SCAN+rVV10's value. RPBE, without dispersion, has the same sign as r²SCAN+rVV10."}, {"quantity": "reaction energy before anything leaves", "definition": "The energy of the path's end less that of the reactants apart.", "eV": {"r²SCAN+rVV10": -1.31, "HSE06-D3(BJ)": -1.44, "rev-vdW-DF2": -1.31, "RPBE": 0.07, "ωB97M-V on a cluster": -1.38}, "agreement": "The slab's 3 methods with dispersion agree on the sign, and span 0.13 eV, or 10% of r²SCAN+rVV10's value. RPBE, without dispersion, has the opposite sign to r²SCAN+rVV10."}, {"quantity": "desorption energy of what leaves", "definition": "The energy of the products apart less that of the path's end. It includes the surface's relaxation afterwards, and no barrier to it was searched for.", "eV": {"r²SCAN+rVV10": 0.86, "HSE06-D3(BJ)": 0.91, "rev-vdW-DF2": 0.78, "RPBE": -0.27, "ωB97M-V on a cluster": 0.88}, "agreement": "The slab's 3 methods with dispersion agree on the sign, and span 0.13 eV, or 15% of r²SCAN+rVV10's value. RPBE, without dispersion, has the opposite sign to r²SCAN+rVV10."}], "rate_constants": {"about": "log₁₀ of rates in s⁻¹ over one saddle at one site, by harmonic transition-state theory. Each takes its method's energies, and r²SCAN+rVV10's quantum vibrations of the atoms that the zero-point terms cover, with those under 50 cm⁻¹ raised to that. The spread is that of the methods with dispersion. It isn't the whole error, since tunnelling, other paths, anharmonic motion and the other atoms' entropy are left out. None is given where a barrier is too low for the theory, or from a molecule that the method binds by under 3kT. They haven't been checked against measurements, and aren't rates of growth or etching.", "tables": [{"of": "From the path's start over the saddle. The molecule can desorb instead, so this doesn't rank gases by how readily they react.", "rates": [{"celsius": 100, "log10_per_second": {"r²SCAN+rVV10": -2.3, "HSE06-D3(BJ)": -2.1, "rev-vdW-DF2": -0.6, "RPBE": null, "ωB97M-V on a cluster": -2.1}, "spread_in_decades": 1.7}, {"celsius": 200, "log10_per_second": {"r²SCAN+rVV10": 0.9, "HSE06-D3(BJ)": 1.0, "rev-vdW-DF2": 2.2, "RPBE": null, "ωB97M-V on a cluster": 1.0}, "spread_in_decades": 1.3}, {"celsius": 300, "log10_per_second": {"r²SCAN+rVV10": 2.9, "HSE06-D3(BJ)": 3.0, "rev-vdW-DF2": 4.0, "RPBE": null, "ωB97M-V on a cluster": 3.0}, "spread_in_decades": 1.1}, {"celsius": 400, "log10_per_second": {"r²SCAN+rVV10": 4.4, "HSE06-D3(BJ)": 4.5, "rev-vdW-DF2": 5.3, "RPBE": null, "ωB97M-V on a cluster": 4.4}, "spread_in_decades": 0.9}]}, {"of": "Backwards from the path's end over the saddle. The molecule can desorb instead, so this doesn't rank gases by how readily they react.", "rates": [{"celsius": 100, "log10_per_second": {"r²SCAN+rVV10": -1.4, "HSE06-D3(BJ)": -1.4, "rev-vdW-DF2": -0.3, "RPBE": null, "ωB97M-V on a cluster": -1.8}, "spread_in_decades": 1.5}, {"celsius": 200, "log10_per_second": {"r²SCAN+rVV10": 1.5, "HSE06-D3(BJ)": 1.5, "rev-vdW-DF2": 2.4, "RPBE": null, "ωB97M-V on a cluster": 1.2}, "spread_in_decades": 1.2}, {"celsius": 300, "log10_per_second": {"r²SCAN+rVV10": 3.4, "HSE06-D3(BJ)": 3.4, "rev-vdW-DF2": 4.1, "RPBE": null, "ωB97M-V on a cluster": 3.1}, "spread_in_decades": 1.0}, {"celsius": 400, "log10_per_second": {"r²SCAN+rVV10": 4.7, "HSE06-D3(BJ)": 4.7, "rev-vdW-DF2": 5.3, "RPBE": null, "ωB97M-V on a cluster": 4.5}, "spread_in_decades": 0.8}]}]}, "notes": ["HSE06-D3(BJ)'s exact exchange is on VASP's coarser grid (PRECFOCK = Fast). "], "states": {"about": "All of these are r²SCAN+rVV10's, unless a key names another method. An atom's number is its place in the cell, and a bonded neighbour is any atom within about 1.3 times the sum of the covalent radii, which at a saddle can be a mere contact. Energies count from the surface before the step, with any arriving gas far away. An imaginary wavenumber is from DFT's curvature along a direction that the optimiser's model gave, so its size is roughly a lower limit. A slab's gap and edges are those of the whole thin slab at its k-points, surface states and underside included, so they aren't the material's own. Where a molecule has no bound empty level, its LUMO is a state of its box. The dipole is the whole cell's, and is positive where its positive end is on top. Bader's charges are from VASP's smooth valence density, in basins that critic2 found, and in tests lay up to 0.23 e from those of our DFT code (about 6% of Si's, and 10% of H's). ", "in_order": [{"state": "the surface before the step", "is": "a minimum", "lengths_Å": {"In112–Cl113": 2.34}, "bonded_neighbours_Å": {"In112": "O98 1.99, O105 2.24, Cl114 2.33, Cl113 2.34", "Cl113": "In112 2.34"}, "bader_charges_e": {"In112": 1.79, "Cl113": -0.58}, "gap_eV": {"r²SCAN+rVV10": 5.18, "HSE06-D3(BJ)": 6.32}, "band_edges_from_the_vacuum_eV": {"r²SCAN+rVV10": {"highest_filled": -8.28, "lowest_empty": -3.1}, "HSE06-D3(BJ)": {"highest_filled": -9.15, "lowest_empty": -2.83}}, "dipole_e_Å": -0.28}, {"state": "the arriving gas", "is": "a molecule of Si₂C₆H₁₈Te", "lengths_Å": {"Te115–Si117": 2.52}, "bonded_neighbours_Å": {"Te115": "Si130 2.52, Si117 2.52", "Si117": "C119 1.87, C118 1.87, C116 1.87, Te115 2.52"}, "bader_charges_e": {"Te115": -0.88, "Si117": 2.47}, "homo_lumo_gap_eV": {"r²SCAN+rVV10": 4.7, "HSE06-D3(BJ)": 4.9}}, {"state": "the path's start", "is": "a minimum", "energy_eV": -1.4, "lengths_Å": {"In112–Te115": 2.9, "Si117–Cl113": 3.85, "Te115–Si117": 2.59, "In112–Cl113": 2.45}, "bonded_neighbours_Å": {"In112": "O98 2.02, O105 2.46, Cl114 2.38, Cl113 2.45, Te115 2.90", "Cl113": "In112 2.45", "Te115": "Si130 2.59, Si117 2.59, In112 2.90", "Si117": "C116 1.86, C119 1.86, C118 1.87, Te115 2.59"}, "bader_charges_e": {"In112": 1.66, "Cl113": -0.64, "Te115": -0.75, "Si117": 2.5, "sum over the atoms from the gas": 0.37}, "gap_eV": {"r²SCAN+rVV10": 4.09, "HSE06-D3(BJ)": 4.74}, "dipole_e_Å": 0.43}, {"state": "the saddle", "is": "a saddle", "energy_eV": -0.29, "lengths_Å": {"In112–Te115": 2.7, "Si117–Cl113": 2.56, "Te115–Si117": 3.32, "In112–Cl113": 2.5}, "angles_deg": {"Si117–Te115–In112": 85, "Cl113–In112–Te115": 89, "Te115–Si117–Cl113": 75, "In112–Cl113–Si117": 107}, "bonded_neighbours_Å": {"In112": "O98 2.00, Cl114 2.40, Cl113 2.50, Te115 2.70", "Cl113": "In112 2.50, Si117 2.56", "Te115": "Si130 2.58, In112 2.70", "Si117": "C119 1.85, C116 1.85, C118 1.87, Cl113 2.56"}, "bader_charges_e": {"In112": 1.49, "Cl113": -0.64, "Te115": -0.64, "Si117": 2.54}, "gap_eV": {"r²SCAN+rVV10": 3.24, "HSE06-D3(BJ)": 3.84}, "dipole_e_Å": 0.73, "other_bonds_since_the_reactants": "O105–In112 parted"}, {"state": "the path's end", "is": "a minimum", "energy_eV": -1.31, "lengths_Å": {"In112–Te115": 2.65, "Si117–Cl113": 2.16, "Te115–Si117": 5.09, "In112–Cl113": 2.73}, "bonded_neighbours_Å": {"In112": "O98 1.99, Cl114 2.42, Cl113 2.73, Te115 2.65", "Cl113": "Si117 2.16, In112 2.73", "Te115": "Si130 2.57, In112 2.65", "Si117": "C116 1.85, C118 1.85, C119 1.85, Cl113 2.16"}, "bader_charges_e": {"In112": 1.39, "Cl113": -0.74, "Te115": -0.61, "Si117": 2.76}, "gap_eV": {"r²SCAN+rVV10": 3.14, "HSE06-D3(BJ)": 3.77}, "dipole_e_Å": 0.48, "other_bonds_since_the_reactants": "O105–In112 parted"}, {"state": "the surface after the step", "is": "a minimum", "lengths_Å": {"In112–Te115": 2.63}, "bonded_neighbours_Å": {"In112": "O98 1.97, Cl114 2.39, Te115 2.63", "Te115": "Si130 2.58, In112 2.63"}, "bader_charges_e": {"In112": 1.33, "Te115": -0.55}, "gap_eV": {"r²SCAN+rVV10": 3.03, "HSE06-D3(BJ)": 3.67}, "band_edges_from_the_vacuum_eV": {"r²SCAN+rVV10": {"highest_filled": -6.14, "lowest_empty": -3.11}, "HSE06-D3(BJ)": {"highest_filled": -6.52, "lowest_empty": -2.85}}, "dipole_e_Å": 0.34, "other_bonds_since_the_reactants": "O105–In112 parted"}, {"state": "the leaving gas", "is": "a molecule of SiC₃H₉Cl", "lengths_Å": {"Si117–Cl113": 2.08}, "bonded_neighbours_Å": {"Cl113": "Si117 2.08", "Si117": "C116 1.86, C119 1.86, C118 1.86, Cl113 2.08"}, "bader_charges_e": {"Cl113": -0.79, "Si117": 2.81}, "homo_lumo_gap_eV": {"r²SCAN+rVV10": 7.07, "HSE06-D3(BJ)": 7.35}}]}, "structures": {"about": "Positions in Å of the reacting groups and the atoms that hold them, with the vacuum along +z. The slab is periodic in its plane, so two bonded atoms may be printed a cell apart. The minima and saddles are r²SCAN+rVV10's."}, "run_times": ["search for the lowest product with the learned potential PET-MAD and D3(BJ), 2 runs (116 to 141 atoms): 423 to 577 s each on 16 vCPUs (AMD EPYC, Intel Xeon).", "first guesses at the step's saddles with the learned potential PET-MAD and D3(BJ), 2 runs (116 to 141 atoms): 306 to 684 s each on 16 vCPUs (AMD EPYC, Intel Xeon).", "relaxations with a learned potential, and not DFT, 3 runs (114 to 141 atoms): 31 to 48 s each on one shared H100.", "checks of the proposed structures with the learned potential PET-MAD and D3(BJ), 3 runs (116 to 141 atoms): 61 to 383 s each on 8 vCPUs (AMD EPYC, Intel Xeon).", "search for the step's paths with the learned potential PET-MAD and D3(BJ) (141 atoms): 5,524 s on 16 vCPUs (AMD EPYC).", "searches for saddles and their ends with a learned potential, and not DFT, 3 runs (141 atoms): 36 to 134 s each on one shared H100.", "single points of a molecule or a capped cluster in HSE06-D3(BJ), ωB97M-V, r²SCAN+rVV10, in a triple-zeta basis, in PySCF, 3 runs (11 to 27 atoms): 55 to 229 s each on 8 vCPUs (Intel Xeon).", "single points of a molecule or a capped cluster in HSE06-D3(BJ), ωB97M-V, r²SCAN+rVV10, in a triple-zeta basis, in PySCF, 4 runs (24 to 38 atoms): 243 to 762 s each on 16 vCPUs (AMD EPYC, Intel Xeon)."]}